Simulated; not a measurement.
{"formula": "InGaP2", "space_group": "R3m", "property": "Bader charges", "method": {"name": "r²SCAN, with Bader's analysis of the density", "program": "our DFT code", "known_error": "In our tests on over 100 crystals, our DFT code's and VASP's mean charges of an element differed by 0.01 e in the median, and by about 0.3 e at most, in perchlorates, where our DFT code's match a calculation with all the electrons."}, "notes": ["A Bader charge is not an oxidation state: in a salt it's usually smaller, and in an alloy it also counts how the atoms share the space.", "Our own script averages the atoms' charges, and gives any maximum of the density on a bond between two like atoms of a non-metal or metalloid to those atoms."], "caution": "The crystal's structure or ground state is in some doubt; see the notes after the results.", "values": {"mean_charges_e": {"In": 0.95, "Ga": 0.92, "P": -0.93}, "mean_basin_volumes_Å3": {"In": 20.6, "Ga": 15.8, "P": 27.8}}, "structure": {"cell": {"a": 4.014, "c": 19.761}, "sites": [["In", "3a", 0, 0, 0], ["Ga", "3a", 0, 0, 0.4997], ["P", "3a", 0, 0, 0.1293], ["P", "3a", 0, 0, 0.6187]], "relaxed_in": "r²SCAN", "starting_structure": "a calculated one from the Materials Project"}, "ground_state": {"method": "r²SCAN", "program": "our DFT code", "energy_above_hull_meV_per_atom": 42, "magnetic_order": "none"}, "notes_on_the_results": {"notes": ["The remaining notes are on the crystal's structure and ground state.", "Another structure of this formula, one from Alexandria in space group I-42d, lies 30 meV per atom below the crystal.", "At its size, the gap in r²SCAN is typically 20 to 40% too narrow, by our tests, and can be under half the real one."]}, "run_times": {"this_property": ["Our DFT code, r²SCAN single point with Bader charges (4 atoms, 500 k-points): 7 s on 4 vCPUs (AMD EPYC)."]}}